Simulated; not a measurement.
{"material": "Pd(111) on PdSi(011) (MnP structure)", "family": "metal films on ceramics with which they would react", "design": {"metal": "Pd(111)", "substrate": "PdSi(011)"}, "interface": "Pd(111) on PdSi(011) (MnP structure)", "metal_structure": "fcc", "model": "A clean film on a clean face, at 0 K. It is strained to a common cell with at least six of its atoms to a layer, and never to a smaller one or a multiple of that, even where the two lattices match, so it usually meets the face at many different sites. The work of adhesion is the work to part them, or twice the metal's surface energy if that is less. The contact angle follows from it by the Young–Dupré equation.", "method": "r²SCAN+rVV10 with PAW at 450 eV, in the DFT code. The learned potential PET-MAD searched for the face's reconstruction and the film's placing, and DFT relaxed the lowest that it found, with the ceramic's lower half held and the film's outer layers rigid. There is no dipole correction. Each material's crystal and surface energy, and an insulator's band edges, were calculated once beforehand, and aren't among this design's timed runs.", "check_against_measurements": {"summary": "This method failed its check. On 45 pairs that would react, changes in the work of adhesion were 1.3 J/m² from those of liquid drops, mostly read at second hand, where 0.45 was allowed and predicting none gives 0.94. Under half of the large changes had the right sign. The drops' works were divided by 0.78, for temperature. A real drop lies on the products of its reaction, while this film lies on the unreacted crystal. The angle was not scored, and the height and any barrier are unchecked.", "properties": {}}, "work_of_adhesion_J_per_m2": 3.71, "work_to_part_J_per_m2": 3.71, "work_to_part_before_sides_relax_J_per_m2": 3.98, "work_to_part_by_PET_MAD_J_per_m2": 3.2, "given_back_as_sides_relax_J_per_m2": {"film": 0.17, "ceramic": 0.1}, "contact_angle_degrees": 16, "metal_surface_energy_J_per_m2": 1.89, "ceramic_surface_energy_mean_of_both_faces_J_per_m2": 1.44, "first_layer_above_highest_ceramic_atom_angstrom": 1.66, "first_layer_to_nearest_ceramic_atom": {"Pd–Si": {"least_angstrom": 2.21, "mean_angstrom": 2.46, "film_atoms": 12, "film_atoms_near_the_least": 11, "near_means_within_angstrom": 0.35}, "Pd–Pd": {"least_angstrom": 2.74, "mean_angstrom": 2.93, "film_atoms": 12, "film_atoms_near_the_least": 10, "near_means_within_angstrom": 0.35}}, "in_the_top_angstrom_of_a_cell_of_the_bare_face": "2 Si and 2 Pd", "area_angstrom2": 78.3, "film_principal_strains": [0.0133, -0.0177], "angle_as_laid_between_film_shortest_in_plane_bond_and_face_shortest_repeat_degrees": 0.0, "k_mesh": [5, 2, 1], "crystals": ["PdSi is indexed in Pnma, with a = 5.577 Å, b = 3.423 Å, c = 6.132 Å, as DFT relaxed it. It started from the Crystallography Open Database's entry 1527349, which PET-MAD relaxed first."], "structure_relaxed_by_PET_MAD": {"cell_angstrom": [[5.577, 0.0, 0.0], [0.0, 14.045, 0.0], [0.0, 0.0, 27.223]], "elements": ["Si", "Si", "Si", "Si", "Pd", "Pd", "Pd", "Pd", "Pd", "Pd", "Pd", "Pd", "Si", "Si", "Si", "Si", "Si", "Si", "Si", "Si", "Pd", "Pd", "Pd", "Pd", "Pd", "Pd", "Pd", "Pd", "Si", "Si", "Si", "Si", "Si", "Si", "Si", "Si", "Pd", "Pd", "Pd", "Pd", "Pd", "Pd", "Pd", "Pd", "Si", "Si", "Si", "Si", "Pd", "Pd", "Pd", "Pd", "Pd", "Pd", "Pd", "Pd", "Pd", "Pd", "Pd", "Pd", "Pd", "Pd", "Pd", "Pd", "Pd", "Pd", "Pd", "Pd", "Pd", "Pd", "Pd", "Pd", "Pd", "Pd", "Pd", "Pd", "Pd", "Pd", "Pd", "Pd", "Pd", "Pd", "Pd", "Pd", "Pd", "Pd", "Pd", "Pd", "Pd", "Pd", "Pd", "Pd", "Pd", "Pd", "Pd", "Pd"], "positions_angstrom": [[4.635, 6.199, 5.5], [4.635, 13.222, 5.5], [3.731, 2.688, 5.5], [3.731, 9.711, 5.5], [5.573, 1.294, 6.296], [5.573, 8.316, 6.296], [2.793, 4.805, 6.297], [2.793, 11.828, 6.297], [5.515, 4.104, 6.508], [5.515, 11.127, 6.508], [2.851, 0.593, 6.507], [2.851, 7.616, 6.507], [0.992, 6.2, 7.184], [0.992, 13.223, 7.184], [1.798, 2.689, 7.184], [1.798, 9.712, 7.184], [4.572, 0.63, 8.362], [4.572, 7.652, 8.362], [3.793, 4.141, 8.362], [3.793, 11.164, 8.362], [0.02, 2.733, 9.105], [0.02, 9.756, 9.105], [2.768, 6.244, 9.105], [2.768, 13.267, 9.105], [5.568, 5.616, 9.468], [5.56, 12.645, 9.455], [2.806, 2.112, 9.446], [2.8, 9.143, 9.4], [1.011, 0.691, 10.232], [0.999, 7.726, 10.15], [1.781, 4.194, 10.243], [1.776, 11.222, 10.268], [4.651, 2.257, 11.377], [4.547, 9.282, 11.33], [3.807, 5.732, 11.314], [3.717, 12.755, 11.384], [0.131, 4.322, 12.165], [-0.012, 11.341, 12.068], [2.752, 0.838, 12.096], [2.711, 7.888, 11.95], [-0.042, 0.148, 12.304], [0.013, 7.109, 12.195], [2.884, 3.687, 12.278], [2.711, 10.687, 12.396], [1.076, 2.287, 13.211], [0.705, 9.188, 13.201], [2.123, 5.926, 13.195], [1.745, 12.828, 13.212], [5.367, 16.973, 14.954], [8.239, 16.966, 14.926], [6.736, 19.24, 15.047], [5.558, 21.639, 14.907], [9.594, 19.319, 14.611], [8.333, 21.684, 14.775], [7.138, 24.06, 15.078], [5.648, 26.33, 14.826], [9.914, 23.977, 14.625], [8.548, 26.294, 15.011], [6.965, 14.614, 14.83], [9.722, 14.624, 14.781], [5.554, 15.396, 17.185], [8.355, 15.391, 17.178], [6.918, 17.724, 17.264], [5.485, 20.098, 17.232], [9.69, 17.772, 17.21], [8.323, 20.092, 17.154], [6.947, 22.408, 17.234], [5.562, 24.77, 17.184], [9.724, 22.448, 17.138], [8.406, 24.774, 17.281], [6.98, 27.1, 17.206], [9.796, 27.136, 17.218], [5.555, 13.816, 19.476], [8.343, 13.816, 19.476], [6.949, 16.157, 19.476], [5.555, 18.498, 19.476], [9.737, 16.157, 19.476], [8.343, 18.498, 19.476], [6.949, 20.839, 19.476], [5.555, 23.18, 19.476], [9.737, 20.839, 19.476], [8.343, 23.18, 19.476], [6.949, 25.521, 19.476], [9.737, 25.521, 19.476], [5.555, 16.937, 21.723], [8.343, 16.937, 21.723], [6.949, 19.278, 21.723], [5.555, 21.619, 21.723], [9.737, 19.278, 21.723], [8.343, 21.619, 21.723], [6.949, 23.96, 21.723], [5.555, 26.301, 21.723], [9.737, 23.96, 21.723], [8.343, 26.301, 21.723], [6.949, 14.596, 21.723], [9.737, 14.596, 21.723]]}, "structure_relaxed_by_DFT": {"cell_angstrom": [[5.577, 0.0, 0.0], [0.0, 14.045, 0.0], [0.0, 0.0, 27.223]], "elements": ["Si", "Si", "Si", "Si", "Pd", "Pd", "Pd", "Pd", "Pd", "Pd", "Pd", "Pd", "Si", "Si", "Si", "Si", "Si", "Si", "Si", "Si", "Pd", "Pd", "Pd", "Pd", "Pd", "Pd", "Pd", "Pd", "Si", "Si", "Si", "Si", "Si", "Si", "Si", "Si", "Pd", "Pd", "Pd", "Pd", "Pd", "Pd", "Pd", "Pd", "Si", "Si", "Si", "Si", "Pd", "Pd", "Pd", "Pd", "Pd", "Pd", "Pd", "Pd", "Pd", "Pd", "Pd", "Pd", "Pd", "Pd", "Pd", "Pd", "Pd", "Pd", "Pd", "Pd", "Pd", "Pd", "Pd", "Pd", "Pd", "Pd", "Pd", "Pd", "Pd", "Pd", "Pd", "Pd", "Pd", "Pd", "Pd", "Pd", "Pd", "Pd", "Pd", "Pd", "Pd", "Pd", "Pd", "Pd", "Pd", "Pd", "Pd", "Pd"], "positions_angstrom": [[4.635, 6.199, 5.5], [4.635, 13.222, 5.5], [3.731, 2.688, 5.5], [3.731, 9.711, 5.5], [5.573, 1.294, 6.296], [5.573, 8.316, 6.296], [2.793, 4.805, 6.297], [2.793, 11.828, 6.297], [5.515, 4.104, 6.508], [5.515, 11.127, 6.508], [2.851, 0.593, 6.507], [2.851, 7.616, 6.507], [0.992, 6.2, 7.184], [0.992, 13.223, 7.184], [1.798, 2.689, 7.184], [1.798, 9.712, 7.184], [4.572, 0.63, 8.362], [4.572, 7.652, 8.362], [3.793, 4.141, 8.362], [3.793, 11.164, 8.362], [0.02, 2.733, 9.105], [0.02, 9.756, 9.105], [2.768, 6.244, 9.105], [2.768, 13.267, 9.105], [5.563, 5.611, 9.425], [5.558, 12.642, 9.419], [2.808, 2.109, 9.425], [2.802, 9.146, 9.39], [1.009, 0.688, 10.232], [0.993, 7.725, 10.156], [1.775, 4.195, 10.23], [1.771, 11.226, 10.258], [4.655, 2.253, 11.39], [4.542, 9.282, 11.345], [3.822, 5.721, 11.321], [3.729, 12.749, 11.393], [0.138, 4.337, 12.152], [-0.008, 11.353, 12.074], [2.75, 0.826, 12.092], [2.714, 7.877, 11.952], [-0.048, 0.16, 12.309], [-0.003, 7.116, 12.199], [2.892, 3.672, 12.252], [2.718, 10.681, 12.374], [1.084, 2.298, 13.172], [0.727, 9.189, 13.158], [2.085, 5.901, 13.136], [1.751, 12.828, 13.173], [5.383, 16.997, 14.92], [8.253, 17.0, 14.904], [6.776, 19.266, 15.046], [5.569, 21.654, 14.896], [9.62, 19.352, 14.525], [8.33, 21.686, 14.745], [7.126, 24.075, 15.042], [5.646, 26.353, 14.8], [9.916, 23.982, 14.578], [8.543, 26.309, 14.983], [6.974, 14.636, 14.806], [9.722, 14.644, 14.783], [5.559, 15.402, 17.138], [8.358, 15.391, 17.138], [6.924, 17.726, 17.225], [5.485, 20.102, 17.189], [9.699, 17.779, 17.162], [8.335, 20.097, 17.116], [6.95, 22.411, 17.188], [5.561, 24.771, 17.138], [9.721, 22.456, 17.094], [8.408, 24.772, 17.232], [6.98, 27.102, 17.155], [9.799, 27.136, 17.177], [5.557, 13.802, 19.421], [8.345, 13.802, 19.421], [6.951, 16.143, 19.421], [5.557, 18.484, 19.421], [9.739, 16.143, 19.421], [8.345, 18.484, 19.421], [6.951, 20.825, 19.421], [5.557, 23.166, 19.421], [9.739, 20.825, 19.421], [8.345, 23.166, 19.421], [6.951, 25.507, 19.421], [9.739, 25.507, 19.421], [5.557, 16.924, 21.668], [8.345, 16.924, 21.668], [6.951, 19.265, 21.668], [5.557, 21.606, 21.668], [9.739, 19.265, 21.668], [8.345, 21.606, 21.668], [6.951, 23.946, 21.668], [5.557, 26.287, 21.668], [9.739, 23.946, 21.668], [8.345, 26.287, 21.668], [6.951, 14.583, 21.668], [9.739, 14.583, 21.668]]}, "notes_on_the_results": {"warnings": ["The ceramic itself would cleave for less than the work of adhesion, at 2.87 J/m².", "By PET-MAD's energies of known phases, these two would react, by 0.34 eV an atom. This is their contact before any new phase has grown."]}, "run_times": ["search of a film's placings with PET-MAD (96 atoms): 75 s on 16 vCPUs (AMD EPYC).", "r²SCAN+rVV10 relaxation of a slab, 5 runs (48 to 96 atoms): 72 to 348 s each on 16 vCPUs (Intel Xeon)."]}